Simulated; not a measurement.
{"formula": "C28H34Cl4Cu2N4O2", "space_group": "P1", "property": "magnetic ground state among collinear orders", "method": {"name": "r²SCAN+rVV10", "program": "dft", "known_error": "On insulators without a U in our tests, it told rightly whether a magnet has a net moment or is an antiferromagnet in 124 of 135, missed measured ordered moments by 0.4 μB on average, and gave an order to 9 of 22 that really have none. Its competing phases and elements may have used any of our builds. Put on one zero, their energies agreed within 0.13 meV per atom in nine of ten, but about one magnetic run in fifty ended in another state."}, "notes": ["The moments are spins alone, and a site's is that within a sphere whose radius is about 0.4 of its atom's shortest bond.", "A label such as N1 counts that element's sites, in the structure's order.", "r²SCAN binds monovalent Cu in oxides too weakly against divalent Cu and the metal, by about 0.1 eV for each Cu atom in our test against measurement. So it makes Cu₂O unstable against CuO and Cu, though the real one is stable. r²SCAN binds monovalent Cu in halides too weakly against divalent Cu and the metal, by 0.3 to 0.5 eV for each Cu atom in our tests against measurement. So it makes the real CuCl, CuBr and CuI unstable, and halides with less Cu too stable.", "Without a U, the gap in r²SCAN+rVV10 of a compound with moments on an open d shell can be several times too narrow."], "caution": "Some of these results are doubtful; see the notes after them.", "structure": {"cell": {"a": 5.588, "b": 6.86, "c": 19.121, "alpha": 90.64, "beta": 93.79, "gamma": 104.31}, "sites": [["N", "1a", -0.0056, -0.0072, 0.0007], ["N", "1a", 0.0104, 0.0779, 0.1342], ["N", "1a", 0.6369, 0.9129, 0.2185], ["N", "1a", 0.6629, 0.9752, 0.3529], ["H", "1a", 0.0548, 0.6394, 0.5514], ["H", "1a", 0.0539, 0.4913, 0.67], ["H", "1a", 0.043, 0.2342, 0.68], ["H", "1a", 0.1707, 0.0353, 0.9094], ["H", "1a", 0.2005, 0.2344, 0.221], ["H", "1a", 0.1525, 0.0201, 0.6191], ["H", "1a", 0.2219, 0.2893, 0.3318], ["H", "1a", 0.201, 0.9595, 0.531], ["H", "1a", 0.2225, 0.6981, 0.8795], ["H", "1a", 0.296, 0.4975, 0.7728], ["H", "1a", 0.3252, 0.4866, 0.4646], ["H", "1a", 0.3054, 0.4766, 0.9031], ["H", "1a", 0.3327, 0.9966, 0.7561], ["H", "1a", 0.4065, 0.3695, 0.5888], ["H", "1a", 0.4562, 0.28, 0.4632], ["H", "1a", 0.4284, 0.7753, 0.6659], ["H", "1a", 0.4226, 0.7014, 0.0226], ["H", "1a", 0.4459, 0.7579, 0.1317], ["H", "1a", 0.4716, 1.0163, 0.843], ["H", "1a", 0.5034, 0.8973, 0.4454], ["H", "1a", 0.6628, 0.6459, 0.6803], ["H", "1a", 0.6463, 0.1221, 0.7738], ["H", "1a", 0.7559, 0.5724, 0.3207], ["H", "1a", 0.5991, 0.481, 0.2536], ["H", "1a", 0.7452, 0.4784, 0.7621], ["H", "1a", 0.7406, 0.4539, 0.8548], ["H", "1a", 0.7412, 0.9109, 0.6775], ["H", "1a", 0.7146, 0.0131, 0.563], ["H", "1a", 0.7392, 0.5187, 0.554], ["H", "1a", 0.7671, 0.3098, 0.6597], ["H", "1a", 0.8987, 0.4899, 0.4793], ["H", "1a", 0.9969, 0.839, 0.7969], ["H", "1a", 1.0528, 0.4997, 0.0963], ["H", "1a", 0.8951, 0.4065, 0.0296], ["Cu", "1a", 0.2527, 0.1903, 0.0615], ["Cu", "1a", 0.3989, 0.789, 0.2903], ["C", "1a", -0.0092, 0.3254, 0.5712], ["C", "1a", 0.0315, 0.1275, 0.2018], ["C", "1a", 0.0657, 0.2036, 0.3583], ["C", "1a", 0.0721, 0.2106, 0.4309], ["C", "1a", 0.1387, 0.0638, 0.5647], ["C", "1a", 0.2469, 0.2911, 0.5544], ["C", "1a", 0.291, 0.3268, 0.4769], ["C", "1a", 0.3735, 0.6225, 0.8795], ["C", "1a", 0.4476, 0.5957, 0.8052], ["C", "1a", 0.5012, 0.9929, 0.7881], ["C", "1a", 0.5902, 0.7437, 0.9248], ["C", "1a", 0.5808, 0.801, 0.7736], ["C", "1a", 0.5859, 0.7742, -0.0037], ["C", "1a", 0.6053, 0.7805, 0.6951], ["C", "1a", 0.615, 0.8647, 0.1508], ["C", "1a", 0.6666, 0.9858, 0.4226], ["C", "1a", 0.7029, 0.5433, 0.8105], ["C", "1a", 0.7915, 0.8992, 0.0329], ["C", "1a", 0.8172, 0.7744, 0.8172], ["C", "1a", 0.8074, 0.8314, 0.8925], ["C", "1a", 0.8034, 0.9464, 0.1075], ["C", "1a", 0.8441, 0.0441, 0.2453], ["C", "1a", 0.8601, 0.081, 0.3209], ["C", "1a", 0.8668, 0.0998, 0.4636], ["C", "1a", 0.8823, 0.1035, 0.5417], ["C", "1a", 0.9146, 0.5008, 0.5364], ["C", "1a", 0.9633, 0.3395, 0.6497], ["C", "1a", 1.0016, 0.9581, 0.9322], ["O", "1a", 0.0667, 0.4558, 0.0485], ["O", "1a", 0.5846, 0.5238, 0.3015], ["Cl", "1a", 0.099, 0.6344, 0.2094], ["Cl", "1a", 0.1294, 0.7158, 0.3754], ["Cl", "1a", 0.5275, 0.2518, 0.9771], ["Cl", "1a", 0.5491, 0.3567, 0.1412]], "relaxed_in": "r²SCAN+rVV10", "starting_structure": "a measured one from the Crystallography Open Database"}, "values": {"magnetic_order": "ferrimagnetic", "kind_of_order_is_decided_in_this_method": true, "net_moment_μB_per_formula_unit": 0.0, "site_moments_μB": {"N1": 0.05, "N2": 0.05, "N3": -0.05, "N4": -0.05, "Cu1": 0.61, "Cu2": -0.61, "Cl1": -0.08, "Cl2": -0.09, "Cl3": 0.09, "Cl4": 0.08}, "list_of_orders": [{"order": "spins opposed in none of the Cu1–Cu2 pairs at 5.31 Å, all of the Cu1–Cu1 pairs at 5.59 Å and none of the Cu1–Cu2 pairs at 15.09 Å", "energy_meV_per_magnetic_atom": -2.6}, {"order": "spins opposed in none of the Cu1–Cu2 pairs at 5.31 Å, all of the Cu1–Cu1 pairs at 5.59 Å and all of the Cu1–Cu2 pairs at 15.09 Å", "energy_meV_per_magnetic_atom": -2.6}, {"order": "spins opposed in all of the Cu1–Cu2 pairs at 5.31 Å, none of the Cu1–Cu1 pairs at 5.59 Å and none of the Cu1–Cu2 pairs at 15.09 Å", "energy_meV_per_magnetic_atom": -2.5}, {"order": "the ground state's order (spins opposed in all of the Cu1–Cu2 pairs at 5.31 Å, none of the Cu1–Cu1 pairs at 5.59 Å and all of the Cu1–Cu2 pairs at 15.09 Å)", "energy_meV_per_magnetic_atom": -2.5}, {"order": "parallel spins", "energy_meV_per_magnetic_atom": 0}]}, "ground_state": {"method": "r²SCAN+rVV10", "program": "dft", "energy_above_hull_meV_per_atom": 190}, "notes_on_the_results": {"notes": ["By their coarse meshes of k-points, the list's energies can be several meV off.", "Its volume ends 6% smaller than in the measured structure from which it began. The calculation leaves out thermal and zero-point expansion.", "Its opposed Cu moments are equal, as in an antiferromagnet, and it counts as ferrimagnetic only because no symmetry relates their sites. Spins are opposed in all of the Cu1–Cu2 pairs at 5.32 Å and in none of the Cu1–Cu1 pairs at 5.59 Å.", "This is the lowest state found from 17 collinear starts. The list's distances and energies, per Cu, are from rougher runs with fewer k-points, on the structure relaxed from parallel spins. With the two compared states relaxed and with the full k-points, this state lies 2.6 meV per Cu below parallel spins. The list leaves out further states, from −2.4 up."]}}